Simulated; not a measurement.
{"formula": "AgMoF6", "space_group": "P-1", "property": "orbital make-up of the electronic states", "method": {"name": "r²SCAN+U (U = 2.7 eV on Mo), with Löwdin's projections of the states", "program": "our DFT code", "known_error": "In our tests on eleven compounds of Cr to Ni, VASP's U, which acts on other orbitals than our DFT code's, gave the d states 1 to 9 points more of the valence edge, in one made the lowest empty state another band's, and moved the d states' centre up by up to 0.4 eV and the anion's p down by up to 0.6 in the five where those were compared, while another choice of orbitals often changes a share by 10 to 60% of itself."}, "notes": ["Our DFT code projects the states on free atoms' orbitals, made orthogonal by Löwdin's method, and our own script averages over energy, so counts and shares are approximate.", "A shell's centre is the mean energy of the middle 80% of its filled states, over all its element's atoms, and its marks are the means around their 10% and 90% points. Its count includes its share of the bonds, so a formally empty shell has one too.", "What a shell has below the lowest energy that is counted, as in the 2s bands of N, O and F, is left out, so its count can be short.", "Energies are from the valence-band top, and states are counted down to −12 eV. A shell may have gaps between its marks, so its centre is a mean and needn't be a level. Weight in a distant band can pull a mark far out, and the centre too.", "The U lowers the filled states of the shell that it acts on and raises the empty ones, so these figures depend on its size.", "The shares of the highest filled and the lowest empty state are means over any states that are degenerate with them. Those within 0.3 eV can differ, since a flatter band nearby can outweigh that state.", "The rest of the states lies in shells that aren't named, such as most elements' outer s, or in no orbital, as between the atoms. Most metals' empty p shells aren't projected on, so their neighbours' counts and shares take in part of that weight.", "The remaining notes are on the crystal's structure and ground state.", "The gap in r²SCAN+U may be too narrow, but a U on Mo or W can also open a gap in a crystal that is really a metal.", "r²SCAN+U can choose the wrong magnetic order, or give one to a crystal that really has none.", "A U can give moments to a compound with one d electron that really has none, as it does the metal SrVO₃, and VO₂, whose ions really pair.", "With a U, an order of the d orbitals can distort a crystal far more than it really does."], "caution": "The crystal's structure or ground state is in some doubt; see the notes after the results.", "values": {"filled_shells": {"Ag 4d": {"electrons_per_atom": 9.9, "centre_eV": -1.14, "lower_mark_eV": -2.3, "upper_mark_eV": -0.6}, "Mo 4d": {"electrons_per_atom": 3.1, "centre_eV": -5.78, "lower_mark_eV": -7.4, "upper_mark_eV": -0.6}, "F 2p": {"electrons_per_atom": 5.5, "centre_eV": -4.87, "lower_mark_eV": -6.8, "upper_mark_eV": -3.7}}, "shares_within_0.3_eV_of_the_valence_band_top_percent": {"Ag 4d": 36, "F 2p": 33, "Mo 4d": 29, "the rest": 3}, "shares_within_0.3_eV_of_the_conduction_band_bottom_percent": {"Mo 4d": 67, "F 2p": 27, "Ag 4d": 1, "the rest": 5}, "shares_of_the_highest_filled_state_percent": {"F 2p": 35, "Ag 4d": 34, "Mo 4d": 29, "the rest": 2}, "shares_of_the_lowest_empty_state_percent": {"Mo 4d": 67, "F 2p": 26, "the rest": 7}, "other_spins_edge_below_the_valence_band_top_eV": 0.49, "other_spins_edge_above_the_conduction_band_bottom_eV": 0.59, "top_and_bottom_have_opposite_spins": false}, "structure": {"cell": {"a": 5.11, "b": 5.252, "c": 6.049, "alpha": 64.77, "beta": 65.17, "gamma": 61.33}, "sites": [["Ag", "1a", 0, 0, 0], ["Mo", "1h", 0.5, 0.5, 0.5], ["F", "2i", 0.1225, 0.448, 0.7114], ["F", "2i", 0.287, 0.8678, 0.2821], ["F", "2i", 0.4367, 0.7166, 0.709]], "relaxed_in": "r²SCAN+U (U = 2.7 eV on Mo)", "starting_structure": "a calculated one from the Open Quantum Materials Database"}, "ground_state": {"method": "r²SCAN+U", "program": "our DFT code", "energy_above_hull_meV_per_atom": 0, "magnetic_order": "ferromagnetic", "kind_of_order_is_decided_in_this_method": false}, "notes_on_the_results": {"notes": ["The remaining notes are on the crystal's structure and ground state.", "The crystal's relaxation began in space group R-3 with 8 atoms in the primitive cell, and didn't keep that symmetry.", "The magnetic order is undecided, since the lowest states are too close to rank with confidence.", "The gap depends on the order: in r²SCAN+U and on the same k-points, another state, with opposed spins and no net moment, has a gap that is 0.25 eV wider.", "The electrons with a U may settle in several states, and this is the lowest that a search found in this cell."]}, "run_times": {"this_property": ["Our DFT code, r²SCAN+U single point with density of states (8 atoms, 180 k-points, 1,859-point k-mesh for the density of states, spin-polarised): 58 s on 16 vCPUs (Intel Xeon)."]}}